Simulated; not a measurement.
{"formula": "La6Co2Au", "space_group": "Immm", "property": "electric field gradients and quadrupole couplings", "method": {"name": "r²SCAN", "program": "dft", "known_error": "These runs use's own PAW data, which differ from the ground state's."}, "notes": ["The gradients are for atoms at rest. Vzz is the tensor's principal value of largest size. A coupling is the size of eQVzz/h, for the isotope's tabulated quadrupole moment Q (Stone, IAEA, INDC(NDS)-0833, 2021). A site's number counts its element's sites in the structure's order.", "Spin–orbit coupling is left out, which can move the gradients at and beside Au. In our tests it moved some heavy elements' by next to nothing, and Bi's in Bi₂Se₃ by over half.", "The remaining notes are on the crystal's structure and ground state.", "r²SCAN puts the magnetic metals Cr, Fe and Co too low in energy beside many of their compounds, so one that has been made can seem unstable, most of all where that element is among its competing phases."], "caution": "Some of these results are doubtful; see the notes after them.", "values": {"sites": {"La1": {"Vzz_1e21_V_per_m2": -11.8, "asymmetry": 0.14, "isotope": "139La", "quadrupole_coupling_size_MHz": 58.9, "highest_NQR_line_MHz": 12.6}, "La2": {"Vzz_1e21_V_per_m2": -1.84, "asymmetry": 0.23, "isotope": "139La", "quadrupole_coupling_size_MHz": 9.14, "highest_NQR_line_MHz": 1.95}, "La3": {"Vzz_1e21_V_per_m2": -5.47, "asymmetry": 0.56, "isotope": "139La", "quadrupole_coupling_size_MHz": 27.3, "highest_NQR_line_MHz": 5.65}, "Co1": {"Vzz_1e21_V_per_m2": -8.95, "asymmetry": 0.92, "isotope": "59Co", "quadrupole_coupling_size_MHz": 90.9, "highest_NQR_line_MHz": 17.7}, "Co2": {"Vzz_1e21_V_per_m2": 4.63, "asymmetry": 0.95, "isotope": "59Co", "quadrupole_coupling_size_MHz": 47.0, "highest_NQR_line_MHz": 9.1}, "Au1": {"Vzz_1e21_V_per_m2": 24.9, "asymmetry": 0.66, "Vzz_axis": "along a", "isotope": "197Au", "quadrupole_coupling_size_MHz": 330, "highest_NQR_line_MHz": 177}, "Au2": {"Vzz_1e21_V_per_m2": -31.0, "asymmetry": 0.19, "Vzz_axis": "along a", "isotope": "197Au", "quadrupole_coupling_size_MHz": 410, "highest_NQR_line_MHz": 206}}}, "structure": {"cell": {"a": 9.322, "b": 10.334, "c": 10.459}, "sites": [["La", "8l", 0, 0.2924, 0.2046], ["La", "8m", 0.1976, 0, 0.1651], ["La", "8n", 0.311, 0.3286, 0], ["Co", "4g", 0, 0.1585, 0], ["Co", "4i", 0, 0, 0.361], ["Au", "2b", 0, 0.5, 0.5], ["Au", "2d", 0.5, 0, 0.5]], "relaxed_in": "r²SCAN", "starting_structure": "a calculated one from the Alexandria database"}, "ground_state": {"method": "r²SCAN", "program": "dft", "energy_above_hull_meV_per_atom": 49, "magnetic_order": "none"}, "notes_on_the_results": {"notes": ["By Löwdin's projections in the DFT code, Au1's d orbitals hold 9.63 electrons, and dxy + dx²−y² − (dxz + dyz)/2 − dz² is +0.02, with z along the axis of Vzz; Au2's d orbitals hold 9.54 electrons, and dxy + dx²−y² − (dxz + dyz)/2 − dz² is −0.02, with z along the axis of Vzz. These counts move charge from anions to cations, so they compare only between sites with like neighbours, and to about 0.03 electron. A positive imbalance makes Vzz more positive, but uneven p orbitals, which aren't counted, often outweigh it.", "The gradient at Au1 and Au2 is less sure than the known error says. Those of linear gold(I) were 11 to 38% too small, and those of square-planar gold(III) up to 1.9 mm/s off, most of all where the measured one is near zero.", "At La1, La2, La3, Co1 and Co2, a coarser mesh of k-points may change the gradient by up to a quarter, or by 0.04 × 10²¹ V/m² where it is small.", "Where the asymmetry is near 1, Vzz's sign and axis say little."]}, "run_times": {"this_property": ["r²SCAN single point with electric field gradients (18 atoms, 360 k-points): 5.3 min on 4 vCPUs (Intel Xeon).", "r²SCAN single point with electric field gradients on a coarser k-mesh as a check (18 atoms, 192 k-points): 3.7 min on 4 vCPUs (Intel Xeon).", "r²SCAN single point (18 atoms, 192 k-points): 39 s on 16 vCPUs (AMD EPYC).", "Together these used 47 vCPU-minutes."]}}